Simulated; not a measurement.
{"formula": "NdSbTe", "space_group": "P4/nmm", "property": "Mössbauer parameters", "of": {"nucleus": "121Sb"}, "method": {"name": "r²SCAN+rVV10", "program": "our DFT code", "known_error": "These runs use's own PAW data, which differ from the ground state's."}, "notes": ["The parameters are for atoms at rest. Velocities are for the γ ray of 37.13 keV. The coupling is eQVzz, for the ground level's tabulated quadrupole moment Q of −543 mb (Stone, IAEA, INDC(NDS)-0833, 2021).", "Spin–orbit coupling is left out, which can move the gradients at and beside Sb and Te. In our tests it moved some heavy elements' by next to nothing, and Bi's in Bi₂Se₃ by over half.", "The remaining notes are on the crystal's structure and ground state.", "Nd is calculated as trivalent, with its 4f electrons held in the core, so their moment and levels are left out. Its PAW file is pslibrary's, regenerated with an added f projector that was set by agreement with VASP.", "The ground state's values with spin–orbit coupling are our DFT code's without it, plus the changes that VASP finds in r²SCAN, since our DFT code can't add it with our PAW files that hold 4f electrons in the core."], "values": {"sites": {"Sb": {"isomer_shift_mm_per_s": -1.15, "quadrupole_coupling_mm_per_s": 20.01, "Vzz_1e21_V_per_m2": -45.6, "asymmetry": 0, "Vzz_axis": "along c"}}}, "structure": {"origin_choice": 2, "cell": {"a": 4.32, "c": 9.549}, "sites": [["Nd", "2c", 0.25, 0.25, 0.2757], ["Sb", "2a", 0.75, 0.25, 0], ["Te", "2c", 0.25, 0.25, 0.6234]], "relaxed_in": "r²SCAN+rVV10", "starting_structure": "a calculated one from the Materials Project"}, "ground_state": {"method": "r²SCAN+rVV10", "program": "our DFT code", "energy_above_hull_meV_per_atom": 0, "magnetic_order_without_4f_moments": "none"}, "notes_on_the_results": {"notes": ["By Löwdin's projections in our DFT code, Sb's valence shell holds 1.68 s and 3.41 p electrons, of which the p orbital along the axis of Vzz holds 1.43 electrons, and the two across it 0.99 each on average. These counts move charge from anions to cations, so they compare only between sites with like neighbours, and to about 0.03 electron. In our tests such counts followed large changes of a gradient, but not always those of about 10%. In a few test crystals an s electron was worth about −19 mm/s of shift, and a p electron +1.", "The isomer shift is against InSb, from the density at the nucleus by a straight line that is fitted to the measured shifts of 16 sites. How well it ranks similar crystals hasn't been tested. Any hyperfine field from the 4f moments of Nd is left out."]}, "run_times": {"this_property": ["Our DFT code, r²SCAN+rVV10 single point with electric field gradients (6 atoms, 2,250 k-points): 96 s on 4 vCPUs (Intel Xeon).", "Our DFT code, r²SCAN+rVV10 single point with electric field gradients on a coarser k-mesh as a check (6 atoms, 1,024 k-points): 27 s on 4 vCPUs (Intel Xeon).", "Our DFT code, r²SCAN+rVV10 single point (6 atoms, 216 k-points): 15 s on 4 vCPUs (AMD EPYC).", "Together these used 9.2 vCPU-minutes."]}}